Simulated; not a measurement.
{"series": "Ions by the loss of H from SiH2X, in the gas", "what_changes": "the ligand X", "about": "These values are gathered from the members' own records, and the series may have further members that aren't given here. A pair of members is compared in the methods that have both. The methods disagree on it if two put it in opposite orders, each by more than any stated margin, and it's otherwise too close to tell if one is within that margin. Signs are counted likewise. A percentage is null where the mean size is within the margin. Agreement between methods doesn't show that they're right.", "quantities": [{"quantity": "the threshold at 0 K of dissociative attachment, with the electron on what is lost, in eV", "methods_and_checks": ["A threshold is the least energy that an electron has to bring for the parts at rest, with no barrier or resonance calculated, and a negative one means that the step gives out energy. Single points in PySCF, in a triple-zeta basis with diffuse functions (quadruple zeta for CCSD(T)), on ωB97X-D3(BJ) structures, with a shared spin–orbit shift and, unless the value is vertical, zero-point energy. A member may never have been made. Each ion has the lowest form that any start reached. Other isomers weren't searched for, and may lie lower. Thresholds of attachment aren't checked against measurements."], "members": [{"member": "e⁻ + SiCpH2 → SiCpH + H⁻ (X = Cp)", "ωB97M-V": 1.28, "PBE0-D3(BJ)": 1.59, "r²SCAN-D4": 1.67, "B2GP-PLYP-D3(BJ)": 1.63, "CCSD(T)": 1.49}, {"member": "e⁻ + SiH3 → SiH2 + H⁻ (X = H)", "ωB97M-V": 2.05, "PBE0-D3(BJ)": 2.45, "r²SCAN-D4": 2.54, "B2GP-PLYP-D3(BJ)": 2.44, "CCSD(T)": 2.21}, {"member": "e⁻ + SiH2Me → SiHMe + H⁻ (X = Me)", "ωB97M-V": 1.99, "PBE0-D3(BJ)": 2.38, "r²SCAN-D4": 2.45, "B2GP-PLYP-D3(BJ)": 2.38, "CCSD(T)": 2.14}, {"member": "e⁻ + SiH2Et → SiHEt + H⁻ (X = Et)", "ωB97M-V": 1.99, "PBE0-D3(BJ)": 2.35, "r²SCAN-D4": 2.41, "B2GP-PLYP-D3(BJ)": 2.42, "CCSD(T)": 2.17}, {"member": "e⁻ + SiH2(nPr) → SiH(nPr) + H⁻ (X = nPr, propyl)", "ωB97M-V": 1.96, "PBE0-D3(BJ)": 2.35, "r²SCAN-D4": 2.43, "B2GP-PLYP-D3(BJ)": 2.35, "CCSD(T)": 2.13}, {"member": "e⁻ + SiH2(iPr) → SiH(iPr) + H⁻ (X = iPr, isopropyl)", "ωB97M-V": 1.96, "PBE0-D3(BJ)": 2.31, "r²SCAN-D4": 2.38, "B2GP-PLYP-D3(BJ)": 2.38, "CCSD(T)": 2.16}, {"member": "e⁻ + SiH2(nBu) → SiH(nBu) + H⁻ (X = nBu, butyl)", "ωB97M-V": 1.95, "PBE0-D3(BJ)": 2.29, "r²SCAN-D4": 2.35, "B2GP-PLYP-D3(BJ)": 2.37, "CCSD(T)": 2.13}, {"member": "e⁻ + SiH2(iBu) → SiH(iBu) + H⁻ (X = iBu, isobutyl)", "ωB97M-V": 1.98, "PBE0-D3(BJ)": 2.36, "r²SCAN-D4": 2.44, "B2GP-PLYP-D3(BJ)": 2.37, "CCSD(T)": 2.13}, {"member": "e⁻ + SiH2(tBu) → SiH(tBu) + H⁻ (X = tBu, tert-butyl)", "ωB97M-V": 1.99, "PBE0-D3(BJ)": 2.33, "r²SCAN-D4": 2.4, "B2GP-PLYP-D3(BJ)": 2.41, "CCSD(T)": 2.18}, {"member": "e⁻ + SiH2(CF3) → SiH(CF3) + H⁻ (X = CF3, trifluoromethyl)", "ωB97M-V": 1.94, "PBE0-D3(BJ)": 2.34, "r²SCAN-D4": 2.42, "B2GP-PLYP-D3(BJ)": 2.33, "CCSD(T)": 2.09}, {"member": "e⁻ + SiH2(vinyl) → SiH(vinyl) + H⁻ (X = vinyl, vinyl)", "ωB97M-V": 1.94, "PBE0-D3(BJ)": 2.33, "r²SCAN-D4": 2.42, "B2GP-PLYP-D3(BJ)": 2.29, "CCSD(T)": 2.08}, {"member": "e⁻ + SiH2Ph → SiHPh + H⁻ (X = Ph)", "ωB97M-V": 1.91, "PBE0-D3(BJ)": 2.29, "r²SCAN-D4": 2.37, "B2GP-PLYP-D3(BJ)": 2.23, "CCSD(T)": 2.04}, {"member": "e⁻ + Si2H5 → SiH3SiH + H⁻ (X = SiH3, silyl)", "ωB97M-V": 2.15, "PBE0-D3(BJ)": 2.52, "r²SCAN-D4": 2.6, "B2GP-PLYP-D3(BJ)": 2.53, "CCSD(T)": 2.29}, {"member": "e⁻ + SiH2(SiMe3) → SiH(SiMe3) + H⁻ (X = SiMe3, trimethylsilyl)", "ωB97M-V": 2.26, "PBE0-D3(BJ)": 2.63, "r²SCAN-D4": 2.71, "B2GP-PLYP-D3(BJ)": 2.62, "CCSD(T)": 2.39}, {"member": "e⁻ + SiH2F → SiHF + H⁻ (X = F)", "ωB97M-V": 1.55, "PBE0-D3(BJ)": 1.97, "r²SCAN-D4": 2.05, "B2GP-PLYP-D3(BJ)": 1.97, "CCSD(T)": 1.73}, {"member": "e⁻ + SiH2Cl → SiHCl + H⁻ (X = Cl)", "ωB97M-V": 1.61, "PBE0-D3(BJ)": 2.0, "r²SCAN-D4": 2.07, "B2GP-PLYP-D3(BJ)": 2.0, "CCSD(T)": 1.77}, {"member": "e⁻ + SiH2Br → SiHBr + H⁻ (X = Br)", "ωB97M-V": 1.61, "PBE0-D3(BJ)": 1.99, "r²SCAN-D4": 2.05, "B2GP-PLYP-D3(BJ)": 1.99, "CCSD(T)": 1.76}, {"member": "e⁻ + SiH2I → SiHI + H⁻ (X = I)", "ωB97M-V": 1.63, "PBE0-D3(BJ)": 1.98, "r²SCAN-D4": 2.04, "B2GP-PLYP-D3(BJ)": 1.99, "CCSD(T)": 1.77}, {"member": "e⁻ + SiH2(NCO) → SiH(NCO) + H⁻ (X = NCO, isocyanato)", "ωB97M-V": 1.64, "PBE0-D3(BJ)": 2.02, "r²SCAN-D4": 2.08, "B2GP-PLYP-D3(BJ)": 2.03, "CCSD(T)": 1.79}, {"member": "e⁻ + SiH2(NH2) → SiH(NH2) + H⁻ (X = NH2, amido)", "ωB97M-V": 1.29, "PBE0-D3(BJ)": 1.67, "r²SCAN-D4": 1.72, "B2GP-PLYP-D3(BJ)": 1.67, "CCSD(T)": 1.43}, {"member": "e⁻ + SiH2(NHtBu) → SiH(NHtBu) + H⁻ (X = NHtBu, tert-butylamido)", "ωB97M-V": 1.26, "PBE0-D3(BJ)": 1.62, "r²SCAN-D4": 1.67, "B2GP-PLYP-D3(BJ)": 1.62, "CCSD(T)": 1.38}, {"member": "e⁻ + SiH2(NMe2) → SiH(NMe2) + H⁻ (X = NMe2, dimethylamido)", "ωB97M-V": 1.27, "PBE0-D3(BJ)": 1.64, "r²SCAN-D4": 1.67, "B2GP-PLYP-D3(BJ)": 1.62, "CCSD(T)": 1.38}, {"member": "e⁻ + SiH2(NEtMe) → SiH(NEtMe) + H⁻ (X = NEtMe, ethylmethylamido)", "ωB97M-V": 1.28, "PBE0-D3(BJ)": 1.64, "r²SCAN-D4": 1.68, "B2GP-PLYP-D3(BJ)": 1.62, "CCSD(T)": 1.38}, {"member": "e⁻ + SiH2(NEt2) → SiH(NEt2) + H⁻ (X = NEt2, diethylamido)", "ωB97M-V": 1.27, "PBE0-D3(BJ)": 1.63, "r²SCAN-D4": 1.67, "B2GP-PLYP-D3(BJ)": 1.61, "CCSD(T)": 1.37}, {"member": "e⁻ + SiH2(NiPr2) → SiH(NiPr2) + H⁻ (X = NiPr2, diisopropylamido)", "ωB97M-V": 1.27, "PBE0-D3(BJ)": 1.62, "r²SCAN-D4": 1.66, "B2GP-PLYP-D3(BJ)": 1.6, "CCSD(T)": 1.37}, {"member": "e⁻ + SiH2(NsBu2) → SiH(NsBu2) + H⁻ (X = NsBu2, di-sec-butylamido)", "ωB97M-V": 1.27, "PBE0-D3(BJ)": 1.63, "r²SCAN-D4": 1.66, "B2GP-PLYP-D3(BJ)": 1.61}, {"member": "e⁻ + SiH2(NSi2H6) → SiH(NSi2H6) + H⁻ (X = NSi2H6, disilylamido)", "ωB97M-V": 1.43, "PBE0-D3(BJ)": 1.81, "r²SCAN-D4": 1.87, "B2GP-PLYP-D3(BJ)": 1.8, "CCSD(T)": 1.58}, {"member": "e⁻ + SiH2(OH) → SiH(OH) + H⁻ (X = OH, hydroxo)", "ωB97M-V": 1.46, "PBE0-D3(BJ)": 1.86, "r²SCAN-D4": 1.93, "B2GP-PLYP-D3(BJ)": 1.86, "CCSD(T)": 1.62}, {"member": "e⁻ + SiH2(OMe) → SiH(OMe) + H⁻ (X = OMe, methoxo)", "ωB97M-V": 1.41, "PBE0-D3(BJ)": 1.8, "r²SCAN-D4": 1.87, "B2GP-PLYP-D3(BJ)": 1.8, "CCSD(T)": 1.56}, {"member": "e⁻ + SiH2(OEt) → SiH(OEt) + H⁻ (X = OEt, ethoxo)", "ωB97M-V": 1.41, "PBE0-D3(BJ)": 1.8, "r²SCAN-D4": 1.87, "B2GP-PLYP-D3(BJ)": 1.8, "CCSD(T)": 1.56}, {"member": "e⁻ + SiH2(OiPr) → SiH(OiPr) + H⁻ (X = OiPr, isopropoxo)", "ωB97M-V": 1.4, "PBE0-D3(BJ)": 1.79, "r²SCAN-D4": 1.86, "B2GP-PLYP-D3(BJ)": 1.79, "CCSD(T)": 1.55}, {"member": "e⁻ + SiH2(OtBu) → SiH(OtBu) + H⁻ (X = OtBu, tert-butoxo)", "ωB97M-V": 1.43, "PBE0-D3(BJ)": 1.83, "r²SCAN-D4": 1.89, "B2GP-PLYP-D3(BJ)": 1.82, "CCSD(T)": 1.58}, {"member": "e⁻ + SiH2(OSiH3) → SiH(OSiH3) + H⁻ (X = OSiH3, siloxo)", "ωB97M-V": 1.52, "PBE0-D3(BJ)": 1.93, "r²SCAN-D4": 2.01, "B2GP-PLYP-D3(BJ)": 1.93, "CCSD(T)": 1.69}, {"member": "e⁻ + SiH2(OSiMe3) → SiH(OSiMe3) + H⁻ (X = OSiMe3, trimethylsiloxo)", "ωB97M-V": 1.52, "PBE0-D3(BJ)": 1.92, "r²SCAN-D4": 2.0, "B2GP-PLYP-D3(BJ)": 1.92, "CCSD(T)": 1.68}, {"member": "e⁻ + SiH2(SH) → SiH(SH) + H⁻ (X = SH, sulfanyl)", "ωB97M-V": 1.39, "PBE0-D3(BJ)": 1.76, "r²SCAN-D4": 1.8, "B2GP-PLYP-D3(BJ)": 1.76, "CCSD(T)": 1.54}, {"member": "e⁻ + SiH2(SMe) → SiH(SMe) + H⁻ (X = SMe, methanethiolato)", "ωB97M-V": 1.35, "PBE0-D3(BJ)": 1.7, "r²SCAN-D4": 1.73, "B2GP-PLYP-D3(BJ)": 1.71, "CCSD(T)": 1.49}], "agreement": {"margin": 0.05, "all methods": {"on_each_member's_sign": {"agree": 36, "disagree": 0}, "on_each_pair's_order": {"agree": 514, "disagree": 2, "too_close_to_tell": 114}}, "PBE0-D3(BJ) against ωB97M-V": {"on_each_member's_sign": {"agree": 36, "disagree": 0}, "on_each_pair's_order": {"agree": 524, "disagree": 0, "too_close_to_tell": 106}, "mean_difference": 0.375, "mean_absolute_difference_as_percent_of_the_mean_size": 23.0, "mean_absolute_difference_in_changes_between_members_as_percent_of_their_mean_size": 7.3}, "r²SCAN-D4 against ωB97M-V": {"on_each_member's_sign": {"agree": 36, "disagree": 0}, "on_each_pair's_order": {"agree": 519, "disagree": 0, "too_close_to_tell": 111}, "mean_difference": 0.439, "mean_absolute_difference_as_percent_of_the_mean_size": 27.0, "mean_absolute_difference_in_changes_between_members_as_percent_of_their_mean_size": 11.2}, "B2GP-PLYP-D3(BJ) against ωB97M-V": {"on_each_member's_sign": {"agree": 36, "disagree": 0}, "on_each_pair's_order": {"agree": 525, "disagree": 0, "too_close_to_tell": 105}, "mean_difference": 0.379, "mean_absolute_difference_as_percent_of_the_mean_size": 23.3, "mean_absolute_difference_in_changes_between_members_as_percent_of_their_mean_size": 9.0}, "CCSD(T) against ωB97M-V": {"on_each_member's_sign": {"agree": 35, "disagree": 0}, "on_each_pair's_order": {"agree": 495, "disagree": 0, "too_close_to_tell": 100}, "mean_difference": 0.15, "mean_absolute_difference_as_percent_of_the_mean_size": 9.2, "mean_absolute_difference_in_changes_between_members_as_percent_of_their_mean_size": 8.1}}}, {"quantity": "the threshold at 0 K of dissociative ionisation, in eV", "methods_and_checks": ["A threshold is the least energy that an electron has to bring for the parts at rest, with no barrier or resonance calculated, and a negative one means that the step gives out energy. Single points in PySCF, in a triple-zeta basis with diffuse functions (quadruple zeta for CCSD(T)), on ωB97X-D3(BJ) structures, with a shared spin–orbit shift and, unless the value is vertical, zero-point energy. A member may never have been made. Each ion has the lowest form that any start reached. Other isomers weren't searched for, and may lie lower. The check that follows covers only the members that are marked as within it. On 16 measured thresholds of dissociative ionisation (of halomethanes, three hydrides and three carbonyls), ωB97M-V is off by a mean of 0.25 eV (2.1%), which passes the limit of 3% that was set beforehand, as do its trends."], "members": [{"member": "e⁻ + SiCpH2 → SiCpH⁺ (rearranged) + H + 2 e⁻ (X = Cp)", "note": "SiCpH⁺ has 1 new Si–C contact at a bonding distance (2.08 Å). So this value isn't comparable with an intact ion's.", "ωB97M-V": 9.46, "PBE0-D3(BJ)": 9.45, "r²SCAN-D4": 9.58, "B2GP-PLYP-D3(BJ)": 9.58, "CCSD(T)": 9.72}, {"member": "e⁻ + SiH3 → SiH2⁺ + H + 2 e⁻ (X = H)", "ωB97M-V": 11.86, "PBE0-D3(BJ)": 11.96, "r²SCAN-D4": 12.09, "B2GP-PLYP-D3(BJ)": 11.85, "CCSD(T)": 12.03}, {"member": "e⁻ + SiH2Me → SiHMe⁺ + H + 2 e⁻ (X = Me)", "ωB97M-V": 11.05, "PBE0-D3(BJ)": 11.12, "r²SCAN-D4": 11.21, "B2GP-PLYP-D3(BJ)": 11.07, "CCSD(T)": 11.25}, {"member": "e⁻ + SiH2Et → SiHEt⁺ + H + 2 e⁻ (X = Et)", "ωB97M-V": 10.81, "PBE0-D3(BJ)": 10.81, "r²SCAN-D4": 10.88, "B2GP-PLYP-D3(BJ)": 10.87, "CCSD(T)": 11.01}, {"member": "e⁻ + SiH2(nPr) → SiH(nPr)⁺ + H + 2 e⁻ (X = nPr, propyl)", "ωB97M-V": 10.6, "PBE0-D3(BJ)": 10.57, "r²SCAN-D4": 10.67, "B2GP-PLYP-D3(BJ)": 10.64, "CCSD(T)": 10.81}, {"member": "e⁻ + SiH2(iPr) → SiH(iPr)⁺ + H + 2 e⁻ (X = iPr, isopropyl)", "ωB97M-V": 10.65, "PBE0-D3(BJ)": 10.62, "r²SCAN-D4": 10.7, "B2GP-PLYP-D3(BJ)": 10.69, "CCSD(T)": 10.85}, {"member": "e⁻ + SiH2(nBu) → SiH(nBu)⁺ + H + 2 e⁻ (X = nBu, butyl)", "ωB97M-V": 10.29, "PBE0-D3(BJ)": 10.2, "r²SCAN-D4": 10.3, "B2GP-PLYP-D3(BJ)": 10.32, "CCSD(T)": 10.48}, {"member": "e⁻ + SiH2(iBu) → SiH(iBu)⁺ + H + 2 e⁻ (X = iBu, isobutyl)", "ωB97M-V": 10.54, "PBE0-D3(BJ)": 10.5, "r²SCAN-D4": 10.6, "B2GP-PLYP-D3(BJ)": 10.59, "CCSD(T)": 10.75}, {"member": "e⁻ + SiH2(tBu) → SiH(tBu)⁺ + H + 2 e⁻ (X = tBu, tert-butyl)", "ωB97M-V": 10.55, "PBE0-D3(BJ)": 10.51, "r²SCAN-D4": 10.59, "B2GP-PLYP-D3(BJ)": 10.6, "CCSD(T)": 10.76}, {"member": "e⁻ + SiH2(CF3) → SiH(CF3)⁺ + H + 2 e⁻ (X = CF3, trifluoromethyl)", "ωB97M-V": 12.23, "PBE0-D3(BJ)": 12.26, "r²SCAN-D4": 12.35, "B2GP-PLYP-D3(BJ)": 12.29, "CCSD(T)": 12.45}, {"member": "e⁻ + SiH2(vinyl) → SiH(vinyl)⁺ + H + 2 e⁻ (X = vinyl, vinyl)", "ωB97M-V": 10.94, "PBE0-D3(BJ)": 10.98, "r²SCAN-D4": 11.08, "B2GP-PLYP-D3(BJ)": 10.89, "CCSD(T)": 11.1}, {"member": "e⁻ + SiH2Ph → SiHPh⁺ + H + 2 e⁻ (X = Ph)", "ωB97M-V": 10.58, "PBE0-D3(BJ)": 10.56, "r²SCAN-D4": 10.63, "B2GP-PLYP-D3(BJ)": 10.49, "CCSD(T)": 10.72}, {"member": "e⁻ + Si2H5 → SiH3SiH⁺ + H + 2 e⁻ (X = SiH3, silyl)", "ωB97M-V": 11.16, "PBE0-D3(BJ)": 11.25, "r²SCAN-D4": 11.38, "B2GP-PLYP-D3(BJ)": 11.16, "CCSD(T)": 11.32}, {"member": "e⁻ + SiH2(SiMe3) → SiH(SiMe3)⁺ + H + 2 e⁻ (X = SiMe3, trimethylsilyl)", "ωB97M-V": 10.43, "PBE0-D3(BJ)": 10.41, "r²SCAN-D4": 10.49, "B2GP-PLYP-D3(BJ)": 10.5, "CCSD(T)": 10.66}, {"member": "e⁻ + SiH2F → SiHF⁺ + H + 2 e⁻ (X = F)", "ωB97M-V": 11.76, "PBE0-D3(BJ)": 11.88, "r²SCAN-D4": 11.94, "B2GP-PLYP-D3(BJ)": 11.8, "CCSD(T)": 11.94}, {"member": "e⁻ + SiH2Cl → SiHCl⁺ + H + 2 e⁻ (X = Cl)", "ωB97M-V": 11.5, "PBE0-D3(BJ)": 11.58, "r²SCAN-D4": 11.64, "B2GP-PLYP-D3(BJ)": 11.52, "CCSD(T)": 11.66}, {"member": "e⁻ + SiH2Br → SiHBr⁺ + H + 2 e⁻ (X = Br)", "ωB97M-V": 11.38, "PBE0-D3(BJ)": 11.43, "r²SCAN-D4": 11.49, "B2GP-PLYP-D3(BJ)": 11.38, "CCSD(T)": 11.51}, {"member": "e⁻ + SiH2I → SiHI⁺ + H + 2 e⁻ (X = I)", "ωB97M-V": 11.19, "PBE0-D3(BJ)": 11.21, "r²SCAN-D4": 11.26, "B2GP-PLYP-D3(BJ)": 11.14, "CCSD(T)": 11.26}, {"member": "e⁻ + SiH2(NCO) → SiH(NCO)⁺ + H + 2 e⁻ (X = NCO, isocyanato)", "ωB97M-V": 11.19, "PBE0-D3(BJ)": 11.28, "r²SCAN-D4": 11.33, "B2GP-PLYP-D3(BJ)": 11.22, "CCSD(T)": 11.36}, {"member": "e⁻ + SiH2(NH2) → SiH(NH2)⁺ + H + 2 e⁻ (X = NH2, amido)", "ωB97M-V": 10.53, "PBE0-D3(BJ)": 10.58, "r²SCAN-D4": 10.63, "B2GP-PLYP-D3(BJ)": 10.51, "CCSD(T)": 10.64}, {"member": "e⁻ + SiH2(NHtBu) → SiH(NHtBu)⁺ + H + 2 e⁻ (X = NHtBu, tert-butylamido)", "ωB97M-V": 9.99, "PBE0-D3(BJ)": 9.97, "r²SCAN-D4": 10.01, "B2GP-PLYP-D3(BJ)": 9.94, "CCSD(T)": 10.09}, {"member": "e⁻ + SiH2(NMe2) → SiH(NMe2)⁺ + H + 2 e⁻ (X = NMe2, dimethylamido)", "ωB97M-V": 10.14, "PBE0-D3(BJ)": 10.14, "r²SCAN-D4": 10.16, "B2GP-PLYP-D3(BJ)": 10.06, "CCSD(T)": 10.18}, {"member": "e⁻ + SiH2(NEt2) → SiH(NEt2)⁺ + H + 2 e⁻ (X = NEt2, diethylamido)", "ωB97M-V": 9.89, "PBE0-D3(BJ)": 9.86, "r²SCAN-D4": 9.88, "B2GP-PLYP-D3(BJ)": 9.82, "CCSD(T)": 9.96}, {"member": "e⁻ + SiH2(NiPr2) → SiH(NiPr2)⁺ + H + 2 e⁻ (X = NiPr2, diisopropylamido)", "ωB97M-V": 9.77, "PBE0-D3(BJ)": 9.73, "r²SCAN-D4": 9.76, "B2GP-PLYP-D3(BJ)": 9.7, "CCSD(T)": 9.84}, {"member": "e⁻ + SiH2(NsBu2) → SiH(NsBu2)⁺ + H + 2 e⁻ (X = NsBu2, di-sec-butylamido)", "ωB97M-V": 9.65, "PBE0-D3(BJ)": 9.5, "r²SCAN-D4": 9.57, "B2GP-PLYP-D3(BJ)": 9.64}, {"member": "e⁻ + SiH2(NSi2H6) → SiH(NSi2H6)⁺ + H + 2 e⁻ (X = NSi2H6, disilylamido)", "ωB97M-V": 10.36, "PBE0-D3(BJ)": 10.38, "r²SCAN-D4": 10.46, "B2GP-PLYP-D3(BJ)": 10.3, "CCSD(T)": 10.47}, {"member": "e⁻ + SiH2(OH) → SiH(OH)⁺ + H + 2 e⁻ (X = OH, hydroxo)", "ωB97M-V": 10.93, "PBE0-D3(BJ)": 11.03, "r²SCAN-D4": 11.08, "B2GP-PLYP-D3(BJ)": 10.96, "CCSD(T)": 11.11}, {"member": "e⁻ + SiH2(OMe) → SiH(OMe)⁺ + H + 2 e⁻ (X = OMe, methoxo)", "ωB97M-V": 10.6, "PBE0-D3(BJ)": 10.68, "r²SCAN-D4": 10.72, "B2GP-PLYP-D3(BJ)": 10.59, "CCSD(T)": 10.75}, {"member": "e⁻ + SiH2(OEt) → SiH(OEt)⁺ + H + 2 e⁻ (X = OEt, ethoxo)", "ωB97M-V": 10.48, "PBE0-D3(BJ)": 10.54, "r²SCAN-D4": 10.57, "B2GP-PLYP-D3(BJ)": 10.47, "CCSD(T)": 10.63}, {"member": "e⁻ + SiH2(OiPr) → SiH(OiPr)⁺ + H + 2 e⁻ (X = OiPr, isopropoxo)", "ωB97M-V": 10.37, "PBE0-D3(BJ)": 10.42, "r²SCAN-D4": 10.45, "B2GP-PLYP-D3(BJ)": 10.36, "CCSD(T)": 10.53}, {"member": "e⁻ + SiH2(OtBu) → SiH(OtBu)⁺ + H + 2 e⁻ (X = OtBu, tert-butoxo)", "ωB97M-V": 10.24, "PBE0-D3(BJ)": 10.29, "r²SCAN-D4": 10.31, "B2GP-PLYP-D3(BJ)": 10.22, "CCSD(T)": 10.4}, {"member": "e⁻ + SiH2(OSiH3) → SiH(OSiH3)⁺ + H + 2 e⁻ (X = OSiH3, siloxo)", "ωB97M-V": 10.67, "PBE0-D3(BJ)": 10.75, "r²SCAN-D4": 10.82, "B2GP-PLYP-D3(BJ)": 10.67, "CCSD(T)": 10.83}, {"member": "e⁻ + SiH2(OSiMe3) → SiH(OSiMe3)⁺ + H + 2 e⁻ (X = OSiMe3, trimethylsiloxo)", "ωB97M-V": 10.25, "PBE0-D3(BJ)": 10.3, "r²SCAN-D4": 10.36, "B2GP-PLYP-D3(BJ)": 10.27, "CCSD(T)": 10.44}, {"member": "e⁻ + SiH2(SH) → SiH(SH)⁺ + H + 2 e⁻ (X = SH, sulfanyl)", "ωB97M-V": 10.98, "PBE0-D3(BJ)": 11.03, "r²SCAN-D4": 11.08, "B2GP-PLYP-D3(BJ)": 10.96, "CCSD(T)": 11.1}, {"member": "e⁻ + SiH2(SMe) → SiH(SMe)⁺ + H + 2 e⁻ (X = SMe, methanethiolato)", "ωB97M-V": 10.64, "PBE0-D3(BJ)": 10.65, "r²SCAN-D4": 10.68, "B2GP-PLYP-D3(BJ)": 10.6, "CCSD(T)": 10.74}], "agreement": {"margin": 0.05, "all methods": {"on_each_member's_sign": {"agree": 35, "disagree": 0}, "on_each_pair's_order": {"agree": 541, "disagree": 7, "too_close_to_tell": 47}}, "PBE0-D3(BJ) against ωB97M-V": {"on_each_member's_sign": {"agree": 35, "disagree": 0}, "on_each_pair's_order": {"agree": 556, "disagree": 0, "too_close_to_tell": 39}, "mean_difference": 0.022, "mean_absolute_difference_as_percent_of_the_mean_size": 0.5, "mean_absolute_difference_in_changes_between_members_as_percent_of_their_mean_size": 9.6}, "r²SCAN-D4 against ωB97M-V": {"on_each_member's_sign": {"agree": 35, "disagree": 0}, "on_each_pair's_order": {"agree": 556, "disagree": 0, "too_close_to_tell": 39}, "mean_difference": 0.0883, "mean_absolute_difference_as_percent_of_the_mean_size": 0.9, "mean_absolute_difference_in_changes_between_members_as_percent_of_their_mean_size": 10.6}, "B2GP-PLYP-D3(BJ) against ωB97M-V": {"on_each_member's_sign": {"agree": 35, "disagree": 0}, "on_each_pair's_order": {"agree": 552, "disagree": 0, "too_close_to_tell": 43}, "mean_difference": 0.000286, "mean_absolute_difference_as_percent_of_the_mean_size": 0.4, "mean_absolute_difference_in_changes_between_members_as_percent_of_their_mean_size": 7.9}, "CCSD(T) against ωB97M-V": {"on_each_member's_sign": {"agree": 34, "disagree": 0}, "on_each_pair's_order": {"agree": 521, "disagree": 0, "too_close_to_tell": 40}, "mean_difference": 0.157, "mean_absolute_difference_as_percent_of_the_mean_size": 1.5, "mean_absolute_difference_in_changes_between_members_as_percent_of_their_mean_size": 8.7}}}, {"quantity": "the threshold at 0 K of dissociative attachment, with the electron on what remains, in eV", "methods_and_checks": ["A threshold is the least energy that an electron has to bring for the parts at rest, with no barrier or resonance calculated, and a negative one means that the step gives out energy. Single points in PySCF, in a triple-zeta basis with diffuse functions (quadruple zeta for CCSD(T)), on ωB97X-D3(BJ) structures, with a shared spin–orbit shift and, unless the value is vertical, zero-point energy. A member may never have been made. Each ion has the lowest form that any start reached. Other isomers weren't searched for, and may lie lower. Thresholds of attachment aren't checked against measurements."], "members": [{"member": "e⁻ + SiCpH2 → SiCpH⁻ (rearranged) + H (X = Cp)", "note": "SiCpH⁻ has 1 stretched or broken Si–C bond (2.75 Å). So this value isn't comparable with an intact ion's.", "ωB97M-V": 1.63, "PBE0-D3(BJ)": 1.6, "r²SCAN-D4": 1.64, "B2GP-PLYP-D3(BJ)": 1.65, "CCSD(T)": 1.66}, {"member": "e⁻ + SiH3 → SiH2⁻ + H (X = H)", "ωB97M-V": 1.84, "PBE0-D3(BJ)": 1.79, "r²SCAN-D4": 1.84, "B2GP-PLYP-D3(BJ)": 1.92, "CCSD(T)": 1.86}, {"member": "e⁻ + SiH2Me → SiHMe⁻ + H (X = Me)", "ωB97M-V": 2.15, "PBE0-D3(BJ)": 2.12, "r²SCAN-D4": 2.17, "B2GP-PLYP-D3(BJ)": 2.22, "CCSD(T)": 2.16}, {"member": "e⁻ + SiH2Et → SiHEt⁻ + H (X = Et)", "ωB97M-V": 2.08, "PBE0-D3(BJ)": 2.05, "r²SCAN-D4": 2.09, "B2GP-PLYP-D3(BJ)": 2.15, "CCSD(T)": 2.07}, {"member": "e⁻ + SiH2(nPr) → SiH(nPr)⁻ + H (X = nPr, propyl)", "ωB97M-V": 2.08, "PBE0-D3(BJ)": 2.05, "r²SCAN-D4": 2.1, "B2GP-PLYP-D3(BJ)": 2.15, "CCSD(T)": 2.08}, {"member": "e⁻ + SiH2(iPr) → SiH(iPr)⁻ + H (X = iPr, isopropyl)", "ωB97M-V": 2.01, "PBE0-D3(BJ)": 1.99, "r²SCAN-D4": 2.02, "B2GP-PLYP-D3(BJ)": 2.07, "CCSD(T)": 2.0}, {"member": "e⁻ + SiH2(nBu) → SiH(nBu)⁻ + H (X = nBu, butyl)", "ωB97M-V": 2.07, "PBE0-D3(BJ)": 2.05, "r²SCAN-D4": 2.09, "B2GP-PLYP-D3(BJ)": 2.14, "CCSD(T)": 2.06}, {"member": "e⁻ + SiH2(iBu) → SiH(iBu)⁻ + H (X = iBu, isobutyl)", "ωB97M-V": 2.04, "PBE0-D3(BJ)": 2.02, "r²SCAN-D4": 2.05, "B2GP-PLYP-D3(BJ)": 2.11, "CCSD(T)": 2.04}, {"member": "e⁻ + SiH2(tBu) → SiH(tBu)⁻ + H (X = tBu, tert-butyl)", "ωB97M-V": 1.96, "PBE0-D3(BJ)": 1.94, "r²SCAN-D4": 1.96, "B2GP-PLYP-D3(BJ)": 2.02, "CCSD(T)": 1.94}, {"member": "e⁻ + SiH2(CF3) → SiH(CF3)⁻ + H (X = CF3, trifluoromethyl)", "ωB97M-V": 1.05, "PBE0-D3(BJ)": 1.05, "r²SCAN-D4": 1.09, "B2GP-PLYP-D3(BJ)": 1.11, "CCSD(T)": 1.06}, {"member": "e⁻ + SiH2(vinyl) → SiH(vinyl)⁻ + H (X = vinyl, vinyl)", "ωB97M-V": 1.81, "PBE0-D3(BJ)": 1.78, "r²SCAN-D4": 1.81, "B2GP-PLYP-D3(BJ)": 1.88, "CCSD(T)": 1.83}, {"member": "e⁻ + SiH2Ph → SiHPh⁻ + H (X = Ph)", "ωB97M-V": 1.66, "PBE0-D3(BJ)": 1.62, "r²SCAN-D4": 1.65, "B2GP-PLYP-D3(BJ)": 1.73, "CCSD(T)": 1.65}, {"member": "e⁻ + Si2H5 → SiH3SiH⁻ + H (X = SiH3, silyl)", "ωB97M-V": 1.38, "PBE0-D3(BJ)": 1.34, "r²SCAN-D4": 1.38, "B2GP-PLYP-D3(BJ)": 1.47, "CCSD(T)": 1.4}, {"member": "e⁻ + SiH2(SiMe3) → SiH(SiMe3)⁻ + H (X = SiMe3, trimethylsilyl)", "ωB97M-V": 1.65, "PBE0-D3(BJ)": 1.63, "r²SCAN-D4": 1.66, "B2GP-PLYP-D3(BJ)": 1.7, "CCSD(T)": 1.61}, {"member": "e⁻ + SiH2F → SiHF⁻ + H (X = F)", "ωB97M-V": 1.69, "PBE0-D3(BJ)": 1.68, "r²SCAN-D4": 1.76, "B2GP-PLYP-D3(BJ)": 1.8, "CCSD(T)": 1.77}, {"member": "e⁻ + SiH2Cl → SiHCl⁻ + H (X = Cl)", "ωB97M-V": 1.32, "PBE0-D3(BJ)": 1.3, "r²SCAN-D4": 1.38, "B2GP-PLYP-D3(BJ)": 1.39, "CCSD(T)": 1.36}, {"member": "e⁻ + SiH2Br → SiHBr⁻ + H (X = Br)", "ωB97M-V": 1.18, "PBE0-D3(BJ)": 1.15, "r²SCAN-D4": 1.23, "B2GP-PLYP-D3(BJ)": 1.23, "CCSD(T)": 1.19}, {"member": "e⁻ + SiH2I → SiHI⁻ + H (X = I)", "ωB97M-V": 0.99, "PBE0-D3(BJ)": 0.97, "r²SCAN-D4": 1.04, "B2GP-PLYP-D3(BJ)": 1.05, "CCSD(T)": 1.01}, {"member": "e⁻ + SiH2(NCO) → SiH(NCO)⁻ + H (X = NCO, isocyanato)", "ωB97M-V": 1.31, "PBE0-D3(BJ)": 1.28, "r²SCAN-D4": 1.36, "B2GP-PLYP-D3(BJ)": 1.36, "CCSD(T)": 1.29}, {"member": "e⁻ + SiH2(NH2) → SiH(NH2)⁻ + H (X = NH2, amido)", "ωB97M-V": 2.21, "PBE0-D3(BJ)": 2.19, "r²SCAN-D4": 2.25, "B2GP-PLYP-D3(BJ)": 2.28, "CCSD(T)": 2.22}, {"member": "e⁻ + SiH2(NHtBu) → SiH(NHtBu)⁻ + H (X = NHtBu, tert-butylamido)", "ωB97M-V": 2.11, "PBE0-D3(BJ)": 2.1, "r²SCAN-D4": 2.14, "B2GP-PLYP-D3(BJ)": 2.19, "CCSD(T)": 2.11}, {"member": "e⁻ + SiH2(NMe2) → SiH(NMe2)⁻ + H (X = NMe2, dimethylamido)", "ωB97M-V": 2.05, "PBE0-D3(BJ)": 2.03, "r²SCAN-D4": 2.08, "B2GP-PLYP-D3(BJ)": 2.12, "CCSD(T)": 2.04}, {"member": "e⁻ + SiH2(NEt2) → SiH(NEt2)⁻ + H (X = NEt2, diethylamido)", "ωB97M-V": 2.03, "PBE0-D3(BJ)": 2.01, "r²SCAN-D4": 2.06, "B2GP-PLYP-D3(BJ)": 2.1, "CCSD(T)": 2.02}, {"member": "e⁻ + SiH2(NiPr2) → SiH(NiPr2)⁻ + H (X = NiPr2, diisopropylamido)", "ωB97M-V": 2.03, "PBE0-D3(BJ)": 2.01, "r²SCAN-D4": 2.05, "B2GP-PLYP-D3(BJ)": 2.1, "CCSD(T)": 2.02}, {"member": "e⁻ + SiH2(NsBu2) → SiH(NsBu2)⁻ + H (X = NsBu2, di-sec-butylamido)", "ωB97M-V": 1.98, "PBE0-D3(BJ)": 1.97, "r²SCAN-D4": 2.0, "B2GP-PLYP-D3(BJ)": 2.06}, {"member": "e⁻ + SiH2(NSi2H6) → SiH(NSi2H6)⁻ + H (X = NSi2H6, disilylamido)", "ωB97M-V": 1.48, "PBE0-D3(BJ)": 1.45, "r²SCAN-D4": 1.5, "B2GP-PLYP-D3(BJ)": 1.58, "CCSD(T)": 1.5}, {"member": "e⁻ + SiH2(OH) → SiH(OH)⁻ + H (X = OH, hydroxo)", "ωB97M-V": 2.0, "PBE0-D3(BJ)": 1.98, "r²SCAN-D4": 2.05, "B2GP-PLYP-D3(BJ)": 2.09, "CCSD(T)": 2.04}, {"member": "e⁻ + SiH2(OMe) → SiH(OMe)⁻ + H (X = OMe, methoxo)", "ωB97M-V": 1.9, "PBE0-D3(BJ)": 1.87, "r²SCAN-D4": 1.94, "B2GP-PLYP-D3(BJ)": 2.0, "CCSD(T)": 1.93}, {"member": "e⁻ + SiH2(OEt) → SiH(OEt)⁻ + H (X = OEt, ethoxo)", "ωB97M-V": 1.91, "PBE0-D3(BJ)": 1.89, "r²SCAN-D4": 1.96, "B2GP-PLYP-D3(BJ)": 2.01, "CCSD(T)": 1.94}, {"member": "e⁻ + SiH2(OiPr) → SiH(OiPr)⁻ + H (X = OiPr, isopropoxo)", "ωB97M-V": 1.89, "PBE0-D3(BJ)": 1.88, "r²SCAN-D4": 1.94, "B2GP-PLYP-D3(BJ)": 1.99, "CCSD(T)": 1.91}, {"member": "e⁻ + SiH2(OtBu) → SiH(OtBu)⁻ + H (X = OtBu, tert-butoxo)", "ωB97M-V": 1.94, "PBE0-D3(BJ)": 1.93, "r²SCAN-D4": 1.99, "B2GP-PLYP-D3(BJ)": 2.04, "CCSD(T)": 1.96}, {"member": "e⁻ + SiH2(OSiH3) → SiH(OSiH3)⁻ + H (X = OSiH3, siloxo)", "ωB97M-V": 1.69, "PBE0-D3(BJ)": 1.67, "r²SCAN-D4": 1.74, "B2GP-PLYP-D3(BJ)": 1.81, "CCSD(T)": 1.74}, {"member": "e⁻ + SiH2(OSiMe3) → SiH(OSiMe3)⁻ + H (X = OSiMe3, trimethylsiloxo)", "ωB97M-V": 1.85, "PBE0-D3(BJ)": 1.86, "r²SCAN-D4": 1.92, "B2GP-PLYP-D3(BJ)": 1.95, "CCSD(T)": 1.87}, {"member": "e⁻ + SiH2(SH) → SiH(SH)⁻ + H (X = SH, sulfanyl)", "ωB97M-V": 1.45, "PBE0-D3(BJ)": 1.42, "r²SCAN-D4": 1.48, "B2GP-PLYP-D3(BJ)": 1.51, "CCSD(T)": 1.46}, {"member": "e⁻ + SiH2(SMe) → SiH(SMe)⁻ + H (X = SMe, methanethiolato)", "ωB97M-V": 1.5, "PBE0-D3(BJ)": 1.48, "r²SCAN-D4": 1.53, "B2GP-PLYP-D3(BJ)": 1.55, "CCSD(T)": 1.5}], "agreement": {"margin": 0.05, "all methods": {"on_each_member's_sign": {"agree": 35, "disagree": 0}, "on_each_pair's_order": {"agree": 511, "disagree": 0, "too_close_to_tell": 84}}, "PBE0-D3(BJ) against ωB97M-V": {"on_each_member's_sign": {"agree": 35, "disagree": 0}, "on_each_pair's_order": {"agree": 523, "disagree": 0, "too_close_to_tell": 72}, "mean_difference": -0.022, "mean_absolute_difference_as_percent_of_the_mean_size": 1.3, "mean_absolute_difference_in_changes_between_members_as_percent_of_their_mean_size": 3.3}, "r²SCAN-D4 against ωB97M-V": {"on_each_member's_sign": {"agree": 35, "disagree": 0}, "on_each_pair's_order": {"agree": 513, "disagree": 0, "too_close_to_tell": 82}, "mean_difference": 0.0294, "mean_absolute_difference_as_percent_of_the_mean_size": 1.7, "mean_absolute_difference_in_changes_between_members_as_percent_of_their_mean_size": 6.7}, "B2GP-PLYP-D3(BJ) against ωB97M-V": {"on_each_member's_sign": {"agree": 35, "disagree": 0}, "on_each_pair's_order": {"agree": 519, "disagree": 0, "too_close_to_tell": 76}, "mean_difference": 0.0746, "mean_absolute_difference_as_percent_of_the_mean_size": 4.2, "mean_absolute_difference_in_changes_between_members_as_percent_of_their_mean_size": 6.2}, "CCSD(T) against ωB97M-V": {"on_each_member's_sign": {"agree": 34, "disagree": 0}, "on_each_pair's_order": {"agree": 491, "disagree": 0, "too_close_to_tell": 70}, "mean_difference": 0.0106, "mean_absolute_difference_as_percent_of_the_mean_size": 1.1, "mean_absolute_difference_in_changes_between_members_as_percent_of_their_mean_size": 6.9}}}]}